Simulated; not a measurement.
{"formula": "TaV2Sn", "space_group": "P4/mmm", "property": "magnetic ground state among collinear orders", "method": {"name": "r²SCAN", "program": "dft", "known_error": "On metals of V to Ni other than oxides and halides in our tests, it told rightly whether a magnet has a net moment or is an antiferromagnet in 82 of 96, made strong magnets' net moments 14% too large on average, and gave moments to 13 of 22 that have no magnetic order. Its competing phases and elements may have used any of our builds. Put on one zero, their energies agreed within 0.13 meV per atom in nine of ten, but about one magnetic run in fifty ended in another state."}, "notes": ["The moments are spins alone, and a site's is that within a sphere whose radius is about 0.4 of its atom's shortest bond.", "The values with spin–orbit coupling rest on a further run, with no atom moved and the spins started along c. All the others leave it out.", "Plain r²SCAN's moments in the antiferromagnetic metals that we tested were about right where the measured ones are large, but 1 to 2 μB too high where those are about 2 μB or less. Plain r²SCAN also gives moments, small or large, to many metals that have no magnetic order."], "caution": "Some of these results are doubtful; see the notes after them.", "structure": {"cell": {"a": 4.367, "c": 3.446}, "sites": [["Ta", "1a", 0, 0, 0], ["V", "2e", 0, 0.5, 0.5], ["Sn", "1c", 0.5, 0.5, 0]], "relaxed_in": "r²SCAN", "starting_structure": "a calculated one from the Alexandria database"}, "values": {"magnetic_order": "antiferromagnetic", "kind_of_order_is_decided_in_this_method": true, "net_moment_μB_per_formula_unit": 0.0, "site_moments_μB": {"V": [1.39, -1.39]}, "with_spin_orbit": {"sizes_of_spin_moments_μB": {"V": 1.4}}, "without_it_on_the_same_k_points": {"sizes_of_spin_moments_μB": {"V": 1.4}}, "list_of_orders": [{"order": "the ground state's order (spins opposed in all of the V–V pairs at 3.06 Å, all at 3.47 Å and none at 4.33 Å)", "energy_meV_per_magnetic_atom": -53}, {"order": "spins opposed in all of the V–V pairs at 3.06 Å, none at 3.47 Å and none at 4.33 Å (0.9 μB on V)", "energy_meV_per_magnetic_atom": -7.8}, {"order": "parallel spins (0.7 μB on V)", "energy_meV_per_magnetic_atom": 0}, {"order": "spins opposed in none of the V–V pairs at 3.06 Å, all at 3.47 Å and none at 4.33 Å (0.4 μB on V)", "energy_meV_per_magnetic_atom": 16.7}]}, "ground_state": {"method": "r²SCAN", "program": "dft", "energy_above_hull_meV_per_atom": 35}, "notes_on_the_results": {"notes": ["By their coarse meshes of k-points, the list's energies can be several meV off.", "Spins are opposed in all of the V–V pairs at 3.09 Å and in all at 3.45 Å.", "This is the lowest state found from 11 collinear starts. The list's distances and energies, per V, are from rougher runs with fewer k-points, on the structure relaxed from parallel spins. With the two compared states relaxed and with the full k-points, this state lies 58 meV per V below parallel spins. The list leaves out further states, from +18.5 up."]}}